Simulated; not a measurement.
{"formula": "Sr6SeS5", "space_group": "C2/m", "property": "point defect", "of": {"defect": "S on Se's site"}, "method": {"name": "DD-RSH-CAM supercell at one k-point, with the atoms held where r²SCAN+rVV10 left them after a search in PBEsol, and corrected for its size", "program": "VASP 6.6.1, with our DFT code for the band gap and the permittivities, and pydefect 0.10.1 for the correction"}, "notes": ["Charges from +2 to −2 were calculated, in a supercell of 48 atoms whose images lie 11.3 Å apart. There, at one mean-value k-point, away from Γ, VASP relaxed 16 defect structures with PBEsol, and then, with r²SCAN+rVV10, the best at each charge that the defect held. A relaxation stops, often at its first step in the second functional, once it is predicted to gain under 4 meV more in the first or 8 meV in the second, and that gain is counted. One that runs out of steps may have up to 50 meV left. The size correction (after Kumagai and Oba) uses a static permittivity of 10.3.", "An electron that might trap itself beside it wasn't sought. Only the nearest neighbours are listed, so longer bonds may be left out.", "The remaining notes are on the crystal's structure and ground state.", "The gap in r²SCAN+rVV10 is typically 20 to 30% too narrow, by our tests."], "caution": "Some of these results are doubtful; see the notes after them.", "structure": {"cell": {"a": 7.416, "b": 12.844, "c": 7.414, "beta": 109.48}, "sites": [["Sr", "4i", 0.2543, 0, 0.7466], ["Sr", "8j", 0.2464, 0.3306, 0.7477], ["Se", "2a", 0, 0, 0], ["S", "2d", 0, 0.5, 0.5], ["S", "4g", 0, 0.3333, 0], ["S", "4h", 0, 0.1659, 0.5]], "relaxed_in": "r²SCAN+rVV10", "starting_structure": "a calculated one from the Alexandria database"}, "values": {"host_band_gap_eV": 4.15, "stable_charges": [2, 0], "further_charges_may_be_stable": true, "transition_levels": [{"charges": "+2/0", "above_valence_band_eV": 0.12, "below_conduction_band_eV": 4.03}]}, "ground_state": {"method": "r²SCAN+rVV10", "program": "our DFT code", "energy_above_hull_meV_per_atom": 4, "magnetic_order": "none"}, "notes_on_the_results": {"notes": ["VASP then ran DD-RSH-CAM on two of the defect's structures and on the perfect cell, with the atoms held. Those are the states that were stable in r²SCAN or might become so, and the hybrid hasn't tested any other charge. The valence-band top is the perfect cell's highest level, moved by r²SCAN's step from its k-point to the true top, and the gap of 4.1 eV is DD-RSH-CAM's by our DFT code. DD-RSH-CAM's share of exact exchange falls from 100% at short range to 23% at long range, which is the inverse of the crystal's electronic permittivity, and is half way between at 0.4 Å.", "As the Fermi level rises through the gap, the defect's charge goes from +2 to 0. (+2/0) lies 0.12 eV above the valence-band top and 4.03 eV below the conduction-band bottom. It takes more than one electron at once, and there the charge +1 lies at most 0.12 eV higher (which is what a free hole adds to the charge of 0), so the size of any negative U isn't known. No negative state was found to be stable in the gap.", "Counting from the valence-band top, the study from r²SCAN+rVV10's energies, in HSE06's gap of 3.4 eV, has no level in the gap.", "At a charge of 0, it has 6 Sr at 3.02 Å, where Se had 6 Sr at 3.07 Å. At a charge of +2, it has 6 Sr at 2.96 to 3.07 Å, where Se had 6 Sr at 3.07 Å, and 2 S atoms have moved 1.0 to 1.1 Å off their sites, and two S have formed a bond of 2.15 Å.", "That near the valence-band top, and at so high a charge, (+2/0) may not lie in the gap at all, given the error of the correction for the cell's size."], "on_the_method": {"known_error": "This sort of defect wasn't checked systematically, but donors' levels deeper than 0.1 eV were 0.4 eV from measured ones on average, and anion vacancies' 0.2 eV."}}, "run_times": {"this_property": ["Our DFT code, r²SCAN DFPT permittivity and Born charges with their ground state (12 atoms, 3×3×3 k-mesh, further k-points of its own for the field's response): 16 s on 16 vCPUs (AMD EPYC).", "Our DFT code, RPA@r²SCAN dielectric matrix at one q-point with its ground state (12 atoms, 3 k-points, 1,389 empty bands, 150 eV screening cutoff): 30 s on 16 vCPUs (AMD EPYC).", "Our DFT code, DD-RSH-CAM single point (12 atoms, 3×3×3 k-mesh): 49 s on 16 vCPUs (AMD EPYC).", "Our DFT code, DD-RSH-CAM's screened stand-in single point with band energies, 2 runs (12 atoms, 3×3×3 k-mesh): 56 s (bands at 1 k-point) and 62 s (bands at 3 k-points) on 16 vCPUs (AMD EPYC).", "Our DFT code, r²SCAN single point, 2 runs (12 atoms): 9 s (3×3×3 k-mesh) and 21 s (5×5×5 k-mesh) on 4 vCPUs (AMD EPYC).", "Our DFT code, r²SCAN single point with band energies (12 atoms, 3×3×3 k-mesh, bands at 77 k-points): 9 s on 16 vCPUs (AMD EPYC).", "Our DFT code, r²SCAN single point with band energies, 2 runs (12 atoms, 3×3×3 k-mesh): 11 s (bands at 17 k-points) and 13 s (bands at 18 k-points) on 4 vCPUs (AMD EPYC).", "Our DFT code, HSE06 single point with band energies, 2 runs (12 atoms, 3×3×3 k-mesh): 45 s (bands at 3 k-points) and 54 s (bands at 1 k-point) on 16 vCPUs (AMD EPYC).", "Our DFT code, r²SCAN single point with band energies (12 atoms, 4×4×4 k-mesh, bands at 4 k-points): 11 s on 4 vCPUs (AMD EPYC).", "Our DFT code, r²SCAN DFPT Γ-point phonons, permittivity and Born charges with their ground state (12 atoms, 3×3×3 k-mesh, further k-points of its own for the field's response): 36 s on 16 vCPUs (AMD EPYC).", "pydefect, finite-size charge corrections, 16 runs: 1 to 2 s each on 4 vCPUs, summing to 31 s.", "Its runs, timed or not, include those on the perfect crystal, and the semilocal search for the defect's structures."]}}